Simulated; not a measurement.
{"formula": "Ce8Sb2S15", "space_group": "I4_1cd", "property": "a calculation that gave no result", "of": "relaxed structure and ground state", "method": {"name": "PBEsol", "program": "VASP 6.6.1", "in_general": "The crystal is relaxed with density functional theory in VASP, a plane-wave PAW code, using PBEsol, a GGA functional, with spin. DFT starts from a learned potential's guess (PET-MAD or PET-OMat) where that lies near the starting structure, and from the starting structure too where the guess goes far. A few collinear magnetic orders are tried wherever a moment survives, and the relaxation keeps the starting symmetry unless such an order lowers it. All this is at 0 K, for perfectly ordered crystals, without zero-point energy, spin–orbit coupling, a Hubbard U or long-range dispersion forces. VASP gives the energies, forces and stresses, and our own optimiser moves the atoms and the cell, with the stress corrected for the finite cutoff."}, "notes": ["Its times may leave out other runs that it had begun."], "structure": {"relaxed_in": null, "starting_structure": "a measured one from the Crystallography Open Database", "before_relaxation": {"space_group": "I4_1cd", "cell": {"a": 15.787, "c": 19.799}, "sites": [["Ce", "16b", 0.0189, 0.1498, 0], ["Ce", "16b", 0.0196, 0.3455, 0.8804], ["Ce", "16b", 0.1383, 0.2067, 0.248], ["Ce", "16b", 0.1424, 0.3506, 0.0671], ["Sb", "16b", 0.1028, 0.2844, 0.6651], ["S", "8a", 0, 0, 0.0689], ["S", "16b", 0.0235, 0.1714, 0.3612], ["S", "16b", 0.0267, 0.3267, 0.5164], ["S", "16b", 0.0367, 0.3487, 0.1914], ["S", "16b", 0.038, 0.1475, 0.6945], ["S", "16b", 0.1569, 0.1666, 0.1011], ["S", "16b", 0.1589, 0.2464, 0.9411], ["S", "16b", 0.1606, 0.3267, 0.7778]]}}, "notes_on_the_results": {"notes": ["It was stopped before it finished."]}, "run_times": {"this_calculation": ["The learned potential PET-MAD, first guess at the structure, which DFT may not use (100 atoms): 19 s on 4 vCPUs (AMD EPYC).", "VASP, PBEsol single point, unfinished (100 atoms, 4 k-points, spin-polarised, light settings): 10 h on 32 vCPUs (Intel Xeon).", "Together these used 320 vCPU-hours."]}}